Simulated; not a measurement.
{"formula": "BaAl2O(BO3)2", "space_group": "R32", "property": "point defect", "of": {"defect": "Mg on Al's site"}, "method": {"name": "r²SCAN supercell at one k-point, searched from several starting structures in PBEsol, corrected for its size, and set against HSE06's band edges", "program": "VASP 6.6.1, with our DFT code for the band edges and the permittivity, and pydefect 0.10.1 for the correction", "known_error": "Twenty-four acceptors' levels were 0.26 eV from measured ones on average, and mostly too deep; formation energies were 0.5 eV off for Schottky and Frenkel pairs, nearly all in halides, and a like calculation of neutral oxygen vacancies was 0.8 eV off."}, "notes": ["Charges from +1 to −1 were calculated, in a supercell of 48 atoms whose images lie 10.0 Å apart. There, at one mean-value k-point, away from Γ, VASP relaxed eleven defect structures with PBEsol, and then, with r²SCAN, the best at each charge that the defect held. A relaxation stops, often at its first step in the second functional, once it is predicted to gain under 4 meV more in the first or 8 meV in the second, and that gain is counted. One that runs out of steps may have up to 50 meV left. The size correction (after Kumagai and Oba) uses a static permittivity of 4.9 to 6.2 by axis.", "Only the nearest neighbours are listed, so longer bonds may be left out.", "The remaining notes are on the crystal's structure and ground state.", "The gap in r²SCAN is typically 20 to 30% too narrow, by our tests."], "caution": "Some of these results are doubtful; see the notes after them.", "values": {"stable_charges": null, "transition_levels": null, "formation_energy_with_fermi_level_at_valence_band_top_eV": null, "formation_energy_with_fermi_level_in_mid_gap_eV": null}, "structure": {"cell": {"a": 5.022, "c": 24.519}, "sites": [["Ba", "3a", 0, 0, 0], ["Al", "6c", 0, 0, 0.4315], ["B", "6c", 0, 0, 0.2632], ["O", "3b", 0, 0, 0.5], ["O", "18f", 0.0269, 0.5748, 0.9328]], "relaxed_in": "r²SCAN", "starting_structure": "a calculated one from the Materials Project"}, "ground_state": {"method": "r²SCAN", "program": "our DFT code", "energy_above_hull_meV_per_atom": 18, "magnetic_order": "none"}, "notes_on_the_results": {"notes": ["The band edges are HSE06's, by our DFT code, 6.4 eV apart. Aligned by the mean electrostatic potential, HSE06's valence-band top lies 0.82 eV below r²SCAN's, and its conduction-band bottom 0.31 eV above r²SCAN's, whose gap is 5.26 eV with the supercell's settings. Unless it is said below, a deep level stays put while those edges move, so its depth changes by that edge's shift.", "The defect's levels aren't settled, since at a charge of 0 a run didn't finish or didn't settle.", "The study goes on without counting those runs of the defect, so none of the numbers below is settled. As the Fermi level rises through the gap, the defect's charge goes from 0 to −1. (0/−1) lies 2.75 eV above the valence-band top and 3.64 eV below the conduction-band bottom: its hole traps itself on a single O (one with 1 Al and 1 Mg neighbours). That comes from the closed shell's own orbital, counted from the band edge, which avoids the self-interaction that spreads such a carrier. This level moves with that edge, so HSE06's shift is no part of its depth. A missing state could only deepen the acceptor level.", "At a charge of −1, it has 4 O at 1.83 to 1.93 Å, where Al had 4 O at 1.68 to 1.77 Å. At a charge of 0 the defect has the trapped hole. 93% of its orbital is on one O. The O's bond to Al, of 1.66 Å, lengthens by 0.09 Å, and its bond to Mg, of 1.83 Å, lengthens by 0.08 Å. Farther out, three O at 2.93 Å move most, by 0.19 to 0.24 Å.", "Formation energy, not settled: 1.04 eV with the Fermi level in mid-gap (1.48 eV at the valence-band top and −2.16 eV at the conduction-band bottom), under the conditions of growth that favour the defect most, with chemical potentials, counted from the elements at 0 K, of −5.14 eV for Mg and −6.62 eV for Al, in equilibrium with O₂ gas at 1000 K and 1 bar, solid Al₂O₃ from the Materials Project and solid MgAl₂O₄ from the Materials Project. Where the energy is below zero, the defect would form until it had moved the Fermi level. These energies put the crystal 18 meV per atom above its competing phases of other formulas, which is within the functional's error, so it is taken as level with them, which narrows the chemical potentials' range or fixes them.", "At a charge of 0 the defect can capture an electron from the conduction-band bottom, which frees 3.64 eV. Its luminescence isn't settled, since its levels aren't, so these numbers are only for information. The atoms then move, by 2.7 amu^½ Å in mass-weighted distance, and give 1.11 eV to phonons, so the emission peaks at 2.53 eV. Of that relaxation, 0.44 eV is the correction for the cell's size, mostly for the ions' polarisation beyond it. The motion and its forces are only those within the cell. By the forces that set off that motion, the phonons' mean energy is 81 meV, and so the Huang–Rhys factor is 14. That makes the band 0.71 eV wide at half its height in the cold, and 0.74 eV at 300 K. The two states' parabolas cross 1.5 eV up, which is the classical barrier to capture without light. Any error in HSE06's gap passes into these energies."]}, "run_times": {"this_property": ["Our DFT code, r²SCAN single point (12 atoms, 64 k-points): 7 s on 4 vCPUs (AMD EPYC).", "Our DFT code, HSE06 single point with band energies (12 atoms, 32 k-points, bands at 1 k-point): 22 s on 16 vCPUs (AMD EPYC).", "Our DFT code, r²SCAN single point with band energies (12 atoms, 108 k-points, bands at 4 k-points): 10 s on 4 vCPUs (AMD EPYC).", "Our DFT code, r²SCAN DFPT Γ-point phonons, permittivity and Born charges with their ground state (12 atoms, 64 k-points, further k-points of its own for the field's response): 19 s on 16 vCPUs (AMD EPYC).", "pydefect, finite-size charge corrections, 16 runs: 2 to 4 s each on 4 vCPUs, summing to 46 s.", "Its runs, timed or not, include those on the perfect crystal, and any on an element, but not those behind its hull of competing phases."]}}